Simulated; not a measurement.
{"formula": "KPt2Te3", "space_group": "R-3m", "property": "Bader charges", "method": {"name": "r²SCAN+rVV10, with Bader's analysis of the density", "program": "our DFT code", "known_error": "In our tests on over 100 crystals, our DFT code's and VASP's mean charges of an element differed by 0.01 e in the median, and by about 0.3 e at most, in perchlorates, where our DFT code's match a calculation with all the electrons."}, "notes": ["A Bader charge is not an oxidation state: in a salt it's usually smaller, and in an alloy it also counts how the atoms share the space.", "Our own script averages the atoms' charges, and gives any maximum of the density on a bond between two like atoms of a non-metal or metalloid to those atoms.", "The values leave out spin–orbit coupling.", "The remaining notes are on the crystal's structure and ground state.", "Without spin–orbit coupling, a narrow gap in r²SCAN+rVV10 of a compound of Sb, Te, Hg or Tl can be too wide as well as too narrow.", "With spin–orbit coupling a gap in r²SCAN+rVV10 is usually too narrow, so it needn't be nearer the real one than the gap without."], "structure": {"cell": {"a": 7.935, "c": 19.353}, "sites": [["K", "6c", 0, 0, 0.2104], ["Pt", "3a", 0, 0, 0], ["Pt", "9e", 0.5, 0, 0], ["Te", "18h", 0.1624, 0.8376, 0.5984]], "relaxed_in": "r²SCAN+rVV10", "starting_structure": "a calculated one, made by putting other elements into a structure from the Materials Project or the Crystallography Open Database and relaxing it with the learned potential PET-OMat"}, "values": {"mean_charges_e": {"K": 0.81, "Pt": -0.48, "Te": 0.05}, "mean_basin_volumes_Å3": {"K": 22.2, "Pt": 24.4, "Te": 35.0}}, "ground_state": {"method": "r²SCAN+rVV10", "program": "our DFT code", "energy_above_hull_meV_per_atom": 0, "magnetic_order": "none"}, "run_times": {"this_property": ["Our DFT code, r²SCAN+rVV10 single point with Bader charges (12 atoms, 5×5×5 k-mesh): 18 s on 4 vCPUs (AMD EPYC)."]}}